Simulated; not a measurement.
{"formula": "Pt3GeBi2", "space_group": "Cmcm", "property": "electric field gradients and quadrupole couplings", "method": {"name": "r²SCAN", "program": "dft", "known_error": "These runs use's own PAW data, which differ from the ground state's."}, "notes": ["Spin–orbit coupling is left out, which can move the gradients at and beside Pt and Bi. In our tests it moved some heavy elements' by next to nothing, and Bi's in Bi₂Se₃ by over half."], "caution": "Some of these results are doubtful; see the notes after them.", "structure": {"cell": {"a": 12.086, "b": 7.397, "c": 5.584}, "sites": [["Pt", "4a", 0, 0, 0], ["Pt", "8e", 0.3733, 0, 0], ["Ge", "4c", 0, 0.3001, 0.25], ["Bi", "8g", 0.178, 0.8315, 0.25]], "relaxed_in": "r²SCAN", "starting_structure": "a calculated one from the Alexandria database"}, "values": {"sites": {"Pt1": {"Vzz_1e21_V_per_m2": -12.1, "asymmetry": 0.25}, "Pt2": {"Vzz_1e21_V_per_m2": -15.6, "asymmetry": 0.02}, "Ge": {"Vzz_1e21_V_per_m2": -5.44, "asymmetry": 1.0, "isotope": "73Ge", "quadrupole_coupling_size_MHz": 25.8, "highest_NQR_line_MHz": 3.93}, "Bi": {"Vzz_1e21_V_per_m2": -9.21, "asymmetry": 0.8, "Vzz_axis": "at 35° to its shortest bond (to Pt)", "isotope": "209Bi", "quadrupole_coupling_size_MHz": 94.0, "highest_NQR_line_MHz": 14.8}}}, "ground_state": {"method": "r²SCAN", "program": "dft", "energy_above_hull_meV_per_atom": 44, "magnetic_order": "none"}, "notes_on_the_results": {"notes": ["The gradients are for atoms at rest. Vzz is the tensor's principal value of largest size. A coupling is the size of eQVzz/h, for the isotope's tabulated quadrupole moment Q (Stone, IAEA, INDC(NDS)-0833, 2021, and for Bi arXiv:2503.19488). A site's number counts its element's sites in the structure's order.", "At Bi, a coarser mesh of k-points changes the gradient by 9%.", "By Löwdin's projections in the DFT code, Bi's p orbital along the axis of Vzz holds 1.03 electrons, and the two across it 1.01 each on average. These counts move charge from anions to cations, so they compare only between sites with like neighbours, and to about 0.03 electron. In our tests an imbalance of under 0.2 electron followed the gradient poorly.", "The gradient at Pt1 and Pt2 is what is left of large parts that cancel.", "At Pt1, Pt2 and Ge, a coarser mesh of k-points may change the gradient by up to a quarter, or by 0.04 × 10²¹ V/m² where it is small.", "We haven't compared a gradient at Pt1 and Pt2 with measurement, so the known error doesn't cover it.", "Where the asymmetry is near 1, Vzz's sign and axis say little."]}, "run_times": {"this_property": ["r²SCAN single point with electric field gradients (12 atoms, 768 k-points): 2.3 min on 4 vCPUs (Intel Xeon).", "r²SCAN single point with electric field gradients on a coarser k-mesh as a check (12 atoms, 360 k-points): 73 s on 4 vCPUs (Intel Xeon).", "r²SCAN single point (12 atoms, 360 k-points): 18 s on 16 vCPUs (AMD EPYC).", "Together these used 19 vCPU-minutes."]}}